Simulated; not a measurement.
{"formula": "BaGaAs", "space_group": "C2/m", "property": "plasma frequency and Fermi velocity", "method": {"name": "r²SCAN+rVV10", "program": "The DFT code and BoltzTraP2 26.3.1", "known_error": "In our tests on 28 metals, its plasma frequencies missed the measured ones by 13% in the median and were mostly too high, most of all in the magnets Fe and FeSn, at 1.7 and 2.6 times the measured."}, "notes": ["BoltzTraP2 interpolated the bands from 352 irreducible k-points. The sums over the Fermi surface are at 300 K, without spin–orbit coupling. The plasma frequency is Drude's, unscreened. All electrons are taken to have one mean free path λ, which isn't calculated. Correlations that make electrons heavier are left out."], "values": {"plasma_frequency_eV": 1.54, "rms_fermi_velocity_1e5_m_per_s": 4.1, "resistivity_times_mean_free_path_1e-16_ohm_m2": 88.3, "lowest_plasma_frequency_eV": 1.26, "highest_plasma_frequency_eV": 1.71, "resistivity_times_mean_free_path_along_best_axis_1e-16_ohm_m2": 69.9, "resistivity_times_mean_free_path_along_worst_axis_1e-16_ohm_m2": 122}, "structure": {"cell": {"a": 12.659, "b": 4.096, "c": 8.894, "beta": 132.62}, "sites": [["Ba", "4i", 0.2142, 0, 0.2097], ["Ga", "4i", 0.0353, 0, 0.404], ["As", "4i", 0.4867, 0, 0.2082]], "relaxed_in": "r²SCAN+rVV10", "starting_structure": "a calculated one from the Open Quantum Materials Database"}, "ground_state": {"method": "r²SCAN+rVV10", "program": "dft", "energy_above_hull_meV_per_atom": 55, "magnetic_order": "none"}, "notes_on_the_results": {"notes": ["The plasma frequency is 1.71 eV at 8° from the normal to the bc plane, 1.61 along b and 1.26 at 8° from c, with a root mean square of 1.54. On their own k-mesh, these sums have 0.15 states per eV and atom at the Fermi level.", "The resistivity times λ is 69.9 × 10⁻¹⁶ Ω m² at 11° from the normal to the bc plane, 87.1 along b and 122 at 11° from c, with a harmonic mean of 88.3."]}, "run_times": {"this_property": ["r²SCAN+rVV10 single point with band energies, 3 runs (6 atoms, 300 k-points): from 10 s (bands at 119 k-points) to 11 s (bands at 352 k-points) on 16 vCPUs (AMD EPYC), summing to 31 s.", "BoltzTraP2, band interpolation and Boltzmann transport, 2 runs (6 atoms): 3 s (2 bands, 119 irreducible k-points) and 3 s (3 bands, 352 irreducible k-points) on 4 vCPUs (AMD EPYC).", "Together these used 8.7 vCPU-minutes."]}}